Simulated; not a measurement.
{"formula": "C12H10N2NiO4", "space_group": "C2/c", "property": "effective masses", "method": {"name": "r²SCAN+rVV10 without spin–orbit coupling or phonons, as the bare bands' conductivity masses, averaged over each edge's carriers at 300 K", "program": "The DFT code and BoltzTraP2 26.3.1", "known_error": "We have no test on magnets or on bands as narrow as its holes', whose masses depend strongly on the functional, and whose real carriers often hop as small polarons."}, "notes": ["A carrier's mass is the harmonic mean over directions.", "The distance to the next band is the least at one k-point, among the states within 0.1 eV of the edge.", "The moments are held in their order, which a real crystal may have lost at 300 K. Another order, even of nearly the same energy, can halve or double a heavy mass.", "Coordinates of k are in the reciprocal axes of the conventional cell.", "The remaining notes are on the crystal's structure and ground state.", "Without a U, the gap in r²SCAN+rVV10 of a compound with moments on an open d shell can be several times too narrow.", "r²SCAN+rVV10 can choose the wrong magnetic order, or give one to a crystal that really has none."], "values": {"electron_mass_mₑ": 2.2, "electron_masses_by_direction_mₑ": {"at 27° from [10−1]": 2.1, "along b": 2.2, "along [101]": 2.3}, "electron_density_of_states_mass_mₑ": 2.0, "effective_density_of_conduction_states_at_300_K_per_cm3": 6.8e+19, "conduction_bottom_at": "zone-boundary point k = (1, 0, 0)", "distance_to_the_next_conduction_band_of_its_spin_eV": 0.05, "hole_mass_mₑ": 13, "hole_masses_by_direction_mₑ": {"along a": 8.7, "along b": 16, "along c": 20}, "hole_density_of_states_mass_mₑ": 7.2, "effective_density_of_valence_states_at_300_K_per_cm3": 4.8e+20, "valence_top_at": "zone-boundary point k = (1, 0, 0)", "distance_to_the_next_valence_band_of_its_spin_eV": 0.17}, "structure": {"cell": {"a": 14.065, "b": 10.445, "c": 8.633, "beta": 89.71}, "sites": [["N", "8f", 0.0907, 0.22, 0.155], ["H", "8f", -0.0071, 0.1702, 0.9893], ["H", "8f", 0.1003, 0.015, 0.8556], ["H", "8f", 0.1971, 0.2614, 0.31], ["H", "8f", 0.1869, 0.3935, 0.8056], ["H", "8f", 0.2354, 0.5178, 0.0394], ["Ni", "4e", 0, 0.3517, 0.25], ["C", "8f", 0.0445, 0.4642, 0.5301], ["C", "8f", 0.0644, 0.1526, 0.0302], ["C", "8f", 0.1246, 0.0666, 0.9568], ["C", "8f", 0.1791, 0.2039, 0.2097], ["C", "8f", 0.2155, 0.0484, 0.0151], ["C", "8f", 0.2432, 0.1187, 0.1439], ["O", "8f", 0.0751, 0.3721, 0.4504], ["O", "8f", 0.0802, 0.4965, 0.1538]], "relaxed_in": "r²SCAN+rVV10", "starting_structure": "a measured one from the Crystallography Open Database"}, "ground_state": {"method": "r²SCAN+rVV10", "program": "dft", "energy_above_hull_meV_per_atom": 190, "magnetic_order": "antiferromagnetic"}, "notes_on_the_results": {"notes": ["The remaining notes are on the crystal's structure and ground state.", "Its volume ends 6% smaller than in the measured structure from which it began. The calculation leaves out thermal and zero-point expansion."]}, "run_times": {"this_property": ["r²SCAN+rVV10 single point with band energies, 5 runs (58 atoms, 72 k-points, spin-polarised): from 61 s (bands at 10 k-points) to 5.5 min (bands at 320 k-points) on 16 vCPUs (AMD EPYC), summing to 17 min.", "BoltzTraP2, band interpolation and Boltzmann transport (58 atoms, 22 bands, 212 irreducible k-points): 7 s on 4 vCPUs (AMD EPYC).", "Together these used 4.6 vCPU-hours."]}}